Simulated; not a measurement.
{"formula": "Sc2Zr4C3S3", "space_group": "C2/c", "property": "relaxed structure and formation energy", "method": {"name": "r²SCAN", "program": "dft", "known_error": "On compounds other than oxides and halides in our tests, it missed measured formation enthalpies by 0.06 eV per atom and volumes by 1.6% on average. Its competing phases and elements may have used any of our builds. Put on one zero, their energies agreed within 0.13 meV per atom in nine of ten, but about one magnetic run in fifty ended in another state."}, "notes": ["A learned potential took the relaxation's first steps, and DFT finished it. No distortion of lower symmetry was looked for, except any that an order of spins or orbitals brings, so the crystal may be unstable against one.", "The hull is built from a list of measured and predicted phases of these elements, in the same method. Most of those were relaxed by a learned potential and then loosely by DFT, which in a few left the potential's cell as it was.", "In our tests the cohesive energies of 22 transition metals missed by 0.4 eV per atom on average, and a compound carries its elements' errors in proportion.", "The states at the Fermi level are averaged over about 0.1 eV.", "A label such as Zr1 counts that element's sites, in the structure's order.", "Our list of phases has no other structure of this formula, so none was compared."], "values": {"formation_energy_eV_per_atom": -1.554, "energy_above_hull_meV_per_atom": 17, "cohesive_energy_eV_per_atom": 6.76, "band_gap_eV": 0.0, "states_at_fermi_level_per_eV_per_atom": 0.37, "unenhanced_sommerfeld_coefficient_mJ_per_K2_per_mol_of_atoms": 0.88, "density_g_per_cm3": 5.27, "volume_Å3_per_atom": 15.42, "magnetic_order": "none", "dimensions_of_bonding": 3, "is_polar": false, "nearest_neighbours_Å": {"Zr–C": 2.31, "Sc–C": 2.34, "Sc–S": 2.63}, "neighbours": {"Sc": "3 C (1 at 2.34, 1 at 2.35 and 1 at 2.36 Å), 3 S (1 at 2.63 and 2 at 2.66 Å), 8 Zr at 3.15 to 3.45 Å and 2 Sc at 3.16 and 3.56 Å [ScC₃S₃ octahedron, angles 80 to 95°]", "Zr1 and Zr2": "3 C at 2.31 to 2.33 Å, 3 S at 2.67 to 2.70 Å, 6 Zr at 3.15 to 3.62 Å and 4 Sc at 3.15 to 3.45 Å [ZrC₃S₃ octahedron, angles 79 to 96°]", "C1 and C2": "4 Zr at 2.31 to 2.33 Å and 2 Sc at 2.34 to 2.36 Å", "S1 and S2": "2 Sc at 2.63 to 2.66 Å and 4 Zr at 2.67 to 2.70 Å"}, "lowest_mixture_of_other_formulas": [{"formula": "Zr3C2S", "space_group": "P6_3/mmc", "share_of_atoms": 0.667, "formation_energy_eV_per_atom": -1.376, "structure_is_from": "OQMD"}, {"formula": "Sc6CS5", "space_group": "C2/m", "share_of_atoms": 0.333, "formation_energy_eV_per_atom": -1.96, "structure_is_from": "Alexandria"}], "energy_above_that_mixture_meV_per_atom": 17}, "structure": {"cell": {"a": 10.288, "b": 5.941, "c": 12.586, "beta": 105.83}, "sites": [["Sc", "8f", 0.0469, 0.0818, 0.897], ["Zr", "8f", 0.1165, 0.4127, 0.1005], ["Zr", "8f", 0.2183, 0.4187, 0.3996], ["C", "4c", 0.25, 0.25, 0], ["C", "8f", 0.0842, 0.2526, 0.5], ["S", "4e", 0, 0.5861, 0.25], ["S", "8f", 0.1653, 0.082, 0.2503]], "relaxed_in": "r²SCAN", "before_relaxation": {"source": "a calculated one from the Open Quantum Materials Database", "space_group": "C2/c", "cell": {"a": 10.297, "b": 5.944, "c": 12.635, "beta": 105.79}, "sites": [["Sc", "8f", 0.0473, 0.0821, 0.8971], ["Zr", "8f", 0.1168, 0.4131, 0.1007], ["Zr", "8f", 0.2181, 0.4182, 0.3993], ["C", "4c", 0.25, 0.25, 0], ["C", "8f", 0.0839, 0.2516, 0.5], ["S", "4e", 0, 0.5861, 0.25], ["S", "8f", 0.165, 0.0811, 0.2501]]}}, "notes_on_the_results": {"notes": ["Through its 3 C and 3 S, Sc shares a face with 1 Sc, edges with 1 Sc and 8 Zr, and corners with 1 Sc (Sc–C–Sc 180°) and 8 Zr. Through its 3 C and 3 S, each Zr shares a face with 1 Zr, edges with 4 Sc and 5 Zr, and corners with 4 Sc and 5 Zr (Zr–C/S–Zr 135 to 180°).", "The formation energy is relative to hcp Sc (ferromagnetic in r²SCAN, unlike the real metal; the moments lower that metal by about 40 meV per Sc atom), ω-Zr (lower in r²SCAN than its usual form), graphite and orthorhombic S₈.", "No lower state came from starting with parallel or opposed spins."]}, "run_times": {"relaxation_and_ground_state": ["The learned potential PET-MAD, first guess at the structure, which DFT may not use (24 atoms): 17 s on 4 vCPUs (Intel Xeon).", "r²SCAN single point, 13 runs: from 6 s (24 atoms, 100 k-points, light settings) to 49 s (24 atoms, 100 k-points, spin-polarised, light settings) on 16 vCPUs, summing to 4.7 min.", "r²SCAN relaxation (24 atoms, 120 k-points, 5 steps): 13 s on 16 vCPUs (AMD EPYC).", "r²SCAN single point with band energies (24 atoms, 144 k-points, bands at 202 k-points): 41 s on 16 vCPUs (AMD EPYC).", "Together these used 90 vCPU-minutes."]}}